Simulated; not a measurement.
{"formula": "Ti2SnC", "space_group": "P6_3/mmc", "property": "the elastic constants, and the bulk, shear and Young's moduli, in a hybrid", "method": {"name": "small strains in a hybrid, starting from the crystal as relaxed in HSEsol", "program": "dft", "run_in": "HSEsol", "as_run": ["The DFT code strained the relaxed crystal in HSEsol. Its stresses are corrected for a coarse k-mesh by runs of r²SCAN. r²SCAN has next to no gap there, so a second coarse mesh checks that correction."], "in_general": "The crystal is strained slightly along each independent direction, in the hybrid that relaxed it and its own magnetic order. Each cell's atoms are relaxed on a coarse k-mesh, and r²SCAN's change of stress on a fine one corrects for that, except in a magnetic or correlated insulator, or where a strain nearly closes r²SCAN's gap. The moduli are Hill's means at 0 K. The DFT code relaxes the crystal and each strained cell's atoms, and gives the stresses. Our own scripts combine them and fit the constants.", "caveats": ["Those differ slightly, which adds to the error of any difference between the runs, and can by itself fail a check."]}, "structure": {"cell": {"a": 3.117, "c": 13.66}, "sites": [["Ti", "4f", "1/3", "2/3", 0.5803], ["Sn", "2c", "1/3", "2/3", 0.25], ["C", "2a", 0, 0, 0]], "relaxed_in": "HSEsol", "starting_structure": "a calculated one from the Materials Project"}, "values": {"bulk_modulus_in_GPa": 158, "shear_modulus_in_GPa": 109, "Young's_modulus_in_GPa": 267}, "notes_on_the_results": {"notes": ["The DFT code strained the relaxed crystal in HSEsol. Its stresses are corrected for a coarse k-mesh by runs of r²SCAN. r²SCAN has next to no gap there, so a second coarse mesh checks that correction.", "Elastic constants in GPa (atoms relaxed under strains of about 2%, x along a and y in the plane of a and b): C₁₁ = 306, C₁₂ = 97.2, C₁₃ = 77.5, C₃₃ = 303, C₄₄ = 111.", "A polycrystal, by Hill's mean: bulk modulus 158 GPa, shear modulus 109 GPa, Young's modulus 267 GPa, Poisson's ratio 0.22.", "With 243 k-points on the coarse mesh in place of 128, the bulk and shear moduli are 158 and 110 GPa, and single strains' stiffnesses move by up to 1%.", "Held at HSEsol's lattice and not its own, and with its atoms relaxed, r²SCAN gives a bulk modulus of 171 GPa and a shear modulus of 111 GPa."], "on_the_method": {"caveats": ["With 243 k-points on the coarse mesh in place of 128, the bulk and shear moduli are 158 and 110 GPa, and single strains' stiffnesses move by up to 1%."]}}, "run_times": {"this_calculation": ["r²SCAN relaxation in a fixed cell for the elastic constants, 5 runs (8 atoms, 2,420 k-points): from 15 s (3 steps) to 72 s (5 steps) on 16 vCPUs, summing to 3.3 min.", "HSEsol relaxation in a fixed cell for the elastic constants, 4 runs (8 atoms, 128 k-points): from 49 s (3 steps) to 3.7 min (5 steps) on 16 vCPUs, summing to 7.4 min.", "r²SCAN single point for the elastic constants, 8 runs (8 atoms): from 5 s (128 k-points) to 10 s (243 k-points) on 4 vCPUs, summing to 61 s.", "r²SCAN single point for the elastic constants, 2 runs (8 atoms, 2,420 k-points): 11 to 12 s each on 4 vCPUs (AMD EPYC).", "r²SCAN single point for the elastic constants, 2 runs (8 atoms, 2,420 k-points): 11 to 15 s each on 16 vCPUs (AMD EPYC).", "HSEsol single point for the elastic constants, 4 runs (8 atoms, 243 k-points): 53 s to 2.2 min each on 16 vCPUs, summing to 5.3 min.", "Together these used 4.5 vCPU-hours."]}}